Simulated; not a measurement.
{"formula": "C11H14N2O4", "space_group": "P-1", "property": "relaxed structure and formation energy", "method": {"name": "r²SCAN+rVV10", "program": "dft", "known_error": "On molecular and organic crystals with hydrogen in our tests, none with a Hubbard U, it put 14 formation energies 0.1 eV per atom below their measured enthalpies, and made volumes 5% too small, on average. Its competing phases and elements may have used any of our builds. Put on one zero, their energies agreed within 0.13 meV per atom in nine of ten, but about one magnetic run in fifty ended in another state."}, "notes": ["The hull is built from a list of measured and predicted phases of these elements, in the same method. Most of those were relaxed by a learned potential and then loosely by DFT, which in a few left the potential's cell as it was.", "The formation energy leaves out zero-point energy, which matters with so much hydrogen.", "The cohesive energy is relative to free atoms, and not to free molecules.", "An organic compound can lie far above the hull and still keep, since its bonds change only over high barriers.", "The groups are judged by their atoms' distances, and leave out bonds to metals.", "A label such as C1 counts that element's sites, in the structure's order.", "The formation energy is relative to graphite, H₂ molecules, O₂ molecules and N₂ molecules.", "Our list of phases has no other structure of this formula, so none was compared."], "caution": "Some of these results are doubtful; see the notes after them.", "values": {"formation_energy_eV_per_atom": -0.183, "energy_above_hull_meV_per_atom": 328, "cohesive_energy_eV_per_atom": 4.65, "band_gap_eV": 1.98, "gap_is_direct": false, "least_direct_gap_eV": 2.01, "density_g_per_cm3": 1.47, "volume_Å3_per_atom": 8.71, "magnetic_order": "none", "covalent_groups_of_non_metals_per_formula_unit": {"C11H14N2O4": 1}, "dimensions_of_bonding": 0, "is_polar": false, "nearest_neighbours_Å": {"H–O": 0.99, "C–H": 1.08, "O–N": 1.22, "C–N": 1.28, "C–O": 1.33, "C–C": 1.38}, "neighbours": {"C1, C7 and C9": "3 H at 1.09 Å and 1 C at 1.53 to 1.54 Å", "C2 and C10": "1 H at 1.08 Å and 2 C at 1.38 to 1.40 Å (C–C–C 121 to 123°)", "C3": "1 H at 1.09 Å, 1 N at 1.28 Å and 1 C at 1.45 Å (N–C–C 121°)", "C4 and C6": "3 C at 1.38 to 1.52 Å", "C5": "4 C (1 at 1.52, 2 at 1.53 and 1 at 1.54 Å)", "C8": "1 O at 1.33 Å and 2 C at 1.41 Å", "C11": "2 C at 1.40 and 1.41 Å and 1 N at 1.43 Å", "H1, H2, H3, H4, H5, H6, H7, H8, H9, H10, H12 and H14": "1 C at 1.08 to 1.09 Å", "H11": "1 O at 0.99 Å, facing 1 O at 1.67 Å (O–H···O 144°)", "H13": "1 O at 0.99 Å, facing 1 N at 1.80 Å (O–H···N 156°)", "O1 and O3": "1 N at 1.22 to 1.25 Å", "O2": "1 H at 0.99 Å and 1 C at 1.33 Å", "O4": "1 H at 0.99 Å and 1 N at 1.39 Å", "N1": "1 C at 1.28 Å and 1 O at 1.39 Å (C–N–O 113°)", "N2": "2 O at 1.22 and 1.25 Å (122° apart) and 1 C at 1.43 Å"}, "lowest_mixture_of_other_formulas": [{"formula": "NH3·H2O", "space_group": "Pbca", "share_of_atoms": 0.452, "formation_energy_eV_per_atom": -0.675}, {"formula": "C", "share_of_atoms": 0.355}, {"formula": "H2O", "space_group": "R-3", "share_of_atoms": 0.194, "formation_energy_eV_per_atom": -1.067, "structure_is_from": "the Materials Project"}], "energy_above_that_mixture_meV_per_atom": 328}, "structure": {"cell": {"a": 5.823, "b": 7.225, "c": 13.192, "alpha": 81.03, "beta": 80.21, "gamma": 87.07}, "sites": [["C", "2i", 0.0356, 0.2349, 0.3798], ["C", "2i", 0.0743, 0.5136, 0.805], ["C", "2i", 0.0843, 0.7035, 0.0345], ["C", "2i", 0.0951, 0.3527, 0.8764], ["C", "2i", 0.2138, 0.7479, 0.6441], ["C", "2i", 0.2449, 0.5681, 0.7187], ["C", "2i", 0.2643, 0.9149, 0.6955], ["C", "2i", 0.2993, 0.2387, 0.8635], ["C", "2i", 0.3792, 0.7506, 0.5406], ["C", "2i", 0.445, 0.4567, 0.7066], ["C", "2i", 0.4733, 0.2957, 0.7775], ["H", "2i", 0.0556, 0.1064, 0.4336], ["H", "2i", 0.0517, 0.8253, 0.9788], ["H", "2i", 0.0823, 0.3999, 0.1816], ["H", "2i", 0.0719, 0.3539, 0.4162], ["H", "2i", 0.1443, 0.9211, 0.7681], ["H", "2i", 0.1661, 0.2279, 0.3104], ["H", "2i", 0.2437, 0.0464, 0.6439], ["H", "2i", 0.3424, 0.8756, 0.4872], ["H", "2i", 0.3552, 0.6287, 0.5043], ["H", "2i", 0.4419, 0.902, 0.7126], ["H", "2i", 0.4654, 0.0202, 0.9082], ["H", "2i", 0.4139, 0.5096, 0.3571], ["H", "2i", 0.4391, 0.4049, 0.0676], ["H", "2i", 0.4381, 0.2458, 0.4507], ["O", "2i", 0.1667, 0.7618, 0.3161], ["O", "2i", 0.3162, 0.085, 0.9317], ["O", "2i", 0.2882, 0.9588, 0.1783], ["O", "2i", 0.4277, 0.686, 0.9323], ["N", "2i", 0.2791, 0.6125, 0.0214], ["N", "2i", 0.3148, 0.8131, 0.2407]], "relaxed_in": "r²SCAN+rVV10", "before_relaxation": {"source": "a measured one from the Crystallography Open Database", "space_group": "P-1", "cell": {"a": 5.976, "b": 7.336, "c": 13.487, "alpha": 80.54, "beta": 80.03, "gamma": 86.57}, "sites": [["C", "2i", 0.0406, 0.2392, 0.3772], ["C", "2i", 0.0685, 0.5126, 0.8052], ["C", "2i", 0.0875, 0.7015, 0.0368], ["C", "2i", 0.0897, 0.354, 0.8755], ["C", "2i", 0.203, 0.7432, 0.6458], ["C", "2i", 0.2345, 0.5659, 0.72], ["C", "2i", 0.2502, 0.9086, 0.6946], ["C", "2i", 0.2879, 0.24, 0.8629], ["C", "2i", 0.3655, 0.7456, 0.5445], ["C", "2i", 0.4291, 0.4542, 0.709], ["C", "2i", 0.4558, 0.2958, 0.779], ["H", "2i", 0.0571, 0.1271, 0.4265], ["H", "2i", 0.061, 0.8069, 0.9885], ["H", "2i", 0.0652, 0.4113, 0.1846], ["H", "2i", 0.0724, 0.3475, 0.4058], ["H", "2i", 0.1445, 0.9099, 0.7588], ["H", "2i", 0.1479, 0.2316, 0.3141], ["H", "2i", 0.2297, 0.0234, 0.648], ["H", "2i", 0.3319, 0.8557, 0.4968], ["H", "2i", 0.346, 0.6345, 0.5156], ["H", "2i", 0.4067, 0.898, 0.7082], ["H", "2i", 0.423, 0.027, 0.913], ["H", "2i", 0.4534, 0.5138, 0.3474], ["H", "2i", 0.473, 0.389, 0.064], ["H", "2i", 0.4774, 0.2519, 0.4439], ["O", "2i", 0.1878, 0.759, 0.3114], ["O", "2i", 0.3, 0.0871, 0.9319], ["O", "2i", 0.3076, 0.9578, 0.1786], ["O", "2i", 0.4202, 0.6899, 0.9353], ["N", "2i", 0.2763, 0.6112, 0.024], ["N", "2i", 0.3334, 0.8131, 0.2385]]}}, "measured": ["Measured at 150 K: a = 5.976 Å, b = 7.336 Å, c = 13.487 Å, α = 80.54°, β = 80.03° and γ = 86.57° (Inorganic Chemistry, 2011; COD 4325055). The relaxed volume is 5.9% smaller. In the measured cell, the relaxed fractional coordinates put every atom but H within 0.14 Å of its measured place, and every H within 0.26 Å. A measured place of H is often rough, above all where it was found with X-rays, which hardly see H and put it too near the atom that it is bonded to."], "notes_on_the_results": {"notes": ["DFT reaches this structure both by itself and after a learned potential has taken the relaxation's first steps. No distortion of lower symmetry was looked for, except any that an order of spins or orbitals brings, so the crystal may be unstable against one.", "Its volume ends 6% smaller than in the measured structure from which it began. The calculation leaves out thermal and zero-point expansion.", "The strongest bonds, judged by their lengths, form separate C₁₁H₁₄O₄N₂ groups, and the shortest contact between those is H–N at 1.80 Å. Between atoms other than H it is O–N at 2.74 Å.", "No moments survive from a start with parallel spins.", "The band gap is indirect, from the zone-boundary point k = (0.5, 0, 0.5) to a point near k = (0.14, 0.37, 0.2). The least direct gap lies at a point near k = (0.53, 0.28, 0.39). Here k is in the reciprocal axes of the conventional cell.", "In our tests on crystals of molecules, so narrow a gap in r²SCAN+rVV10 was typically 25 to 40% narrower than HSE06's, which may itself be too narrow."]}, "run_times": {"relaxation_and_ground_state": ["The learned potential PET-MAD, first guess at the structure, which DFT may not use (62 atoms): 39 s on 4 vCPUs (AMD EPYC).", "r²SCAN+rVV10 single point, 2 runs (62 atoms, 18 k-points, spin-polarised): 11 to 14 s each on 16 vCPUs (Intel Xeon).", "r²SCAN+rVV10 relaxation, 5 runs (62 atoms): from 6 s (24 k-points, 2 steps) to 24 s (18 k-points, 7 steps) on 16 vCPUs, summing to 90 s.", "r²SCAN+rVV10 single point with band energies, 2 runs (62 atoms, 24 k-points): 19 s (bands at 76 k-points) and 39 s (bands at 104 k-points) on 16 vCPUs.", "Together these used 49 vCPU-minutes."]}}